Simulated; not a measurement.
{"formula": "Sr2MgSi2O7", "space_group": "P-42_1m", "property": "lattice thermal conductivity", "of": {"temperature_K": 300}, "method": {"name": "the phonons' Boltzmann equation with three-phonon, four-phonon and isotope scattering, and wave-like tunnelling between branches, on forces from r²SCAN", "program": "The DFT code, phono3py 4.13 and FourPhonon 1.3, with our own scripts for the force constants", "known_error": "In our test of r²SCAN near 300 K on 44 crystals that are bonded in three dimensions, it lay typically 13% above single crystals' measured values and 50% above polycrystals', and one in ten was off by a factor of 2."}, "notes": ["The conductivity is a mean over directions, for the perfect lattice as it is at 0 K, whether or not that survives to this temperature.", "The force constants were fitted to the forces in 58 randomly displaced supercells, with Born charges found by perturbation theory with r²SCAN.", "The strongest bonds set the cubic forces' share, which says little of a loosely held atom.", "The carriers' medians are weighted by the heat that each mode carries, and that of the free path needn't be the product of the other two. These medians follow whichever modes still carry the heat, so more scattering can raise them.", "Branches are counted from the lowest at each wavevector.", "The phonons' mesh has 225 wavevectors, and a listed mode's share of the heat is that of all its equivalent wavevectors together. The modes nearest Γ also stand for the longer waves that the mesh misses, so their shares, and those of the lowest frequencies, depend on the mesh.", "Tunnelling between branches is in the conductivity, and is left out of the shares of the heat and of the medians.", "The grains' walls are taken to scatter every phonon. The values by axis within one grain have the bulk crystal's tunnelling.", "An element's sites are numbered in the order in which the structure lists them.", "Wavevectors q are in the reciprocal axes of the conventional cell.", "The remaining notes are on the crystal's structure and ground state.", "The gap in r²SCAN is typically 20 to 30% too narrow, by our tests."], "caution": "The crystal's structure or ground state is in some doubt; see the notes after the results.", "values": {"conductivity_W_per_m_K": 2.9, "conductivity_by_axis_W_per_m_K": {"a": 3.2, "b": 3.2, "c": 2.3}, "isotopically_pure_conductivity_W_per_m_K": 2.9, "conductivity_in_100_nm_grains_W_per_m_K": 2.2, "conductivity_by_axis_within_one_100_nm_grain_W_per_m_K": {"a": 2.4, "b": 2.4, "c": 1.7}, "frequency_below_which_heat_is_carried_in_100_nm_grains_cm-1": {"50%": 69, "90%": 384}, "percent_of_heat_by_the_lowest_three_branches_in_100_nm_grains": 58, "lattice_thermal_diffusivity_mm2_per_s": 1.4, "isochoric_heat_capacity_MJ_per_m3_K": 2.1, "heat_carriers": {"median_free_path_nm": 30, "median_speed_km_per_s": 3.2, "median_lifetime_ps": 8.0, "percent_of_heat_capacity_that_carries_half_the_heat": 0.51}, "frequency_below_which_heat_is_carried_cm-1": {"50%": 54, "90%": 333}, "percent_of_heat_by_frequency_cm-1": {"0 to 100": 74, "100 to 200": 10, "200 to 300": 5, "300 to 400": 5, "400 to 500": 1, "500 to 600": 4, "over 600": 1}, "percent_of_heat_by_branch": {"1": 21, "2": 30, "3": 19, "4": 3, "5": 0, "6": 0, "7 to 72": 26}, "modes_that_carry_the_most_heat": [{"branch": 2, "at": "q = (1/5, 0, 0)", "equivalent_wavevectors": 4, "frequency_cm-1": 33, "speed_km_per_s": 3.8, "lifetime_ps": 48, "percent_of_heat": 12.3}, {"branch": 1, "at": "q = (1/5, 0, 1/9)", "equivalent_wavevectors": 8, "frequency_cm-1": 38, "speed_km_per_s": 3.2, "lifetime_ps": 28, "percent_of_heat": 8.3}, {"branch": 3, "at": "q = (1/5, 0, 0)", "equivalent_wavevectors": 4, "frequency_cm-1": 52, "speed_km_per_s": 5.6, "lifetime_ps": 13, "percent_of_heat": 7.5}, {"branch": 3, "at": "q = (0, 0, 1/9)", "equivalent_wavevectors": 2, "frequency_cm-1": 46, "speed_km_per_s": 6.3, "lifetime_ps": 18, "percent_of_heat": 5.0}, {"branch": 2, "at": "q = (1/5, 0, 1/9)", "equivalent_wavevectors": 8, "frequency_cm-1": 41, "speed_km_per_s": 3.5, "lifetime_ps": 12, "percent_of_heat": 4.2}, {"branch": 3, "at": "q = (1/5, 1/5, 0)", "equivalent_wavevectors": 4, "frequency_cm-1": 75, "speed_km_per_s": 5.1, "lifetime_ps": 8.1, "percent_of_heat": 3.1}, {"branch": 2, "at": "q = (1/5, 1/5, 1/9)", "equivalent_wavevectors": 8, "frequency_cm-1": 48, "speed_km_per_s": 3.2, "lifetime_ps": 11, "percent_of_heat": 2.9}, {"branch": 3, "at": "q = (1/5, 0, 1/9)", "equivalent_wavevectors": 8, "frequency_cm-1": 66, "speed_km_per_s": 4.9, "lifetime_ps": 3.8, "percent_of_heat": 2.6}], "heat_capacity_weighted_anharmonic_linewidth_percent_of_frequency": 2.9, "cubic_forces_at_classical_thermal_displacements_percent_of_harmonic": 14, "four_phonon_percent_of_heat_carrying_phonons_scattering": 9, "tunnelling_percent_of_conductivity": 17}, "structure": {"cell": {"a": 8.013, "c": 5.163}, "sites": [["Sr", "4e", 0.1653, 0.6653, 0.492], ["Mg", "2a", 0, 0, 0], ["Si", "4e", 0.3613, 0.8613, 0.0561], ["O", "2c", 0, 0.5, 0.8369], ["O", "4e", 0.3601, 0.8601, 0.7454], ["O", "8f", 0.0794, 0.1899, 0.8019]], "relaxed_in": "r²SCAN", "starting_structure": "a measured one from the Crystallography Open Database"}, "ground_state": {"method": "r²SCAN", "program": "dft", "energy_above_hull_meV_per_atom": 0, "magnetic_order": "none"}, "notes_on_the_results": {"notes": ["The conductivity would be 9% higher without four-phonon scattering, and unchanged in the relaxation-time approximation.", "Our own correction for the longest sound waves, which phono3py's mesh samples poorly, gives 17% of the conductivity.", "Tunnelling isn't calculated again for the mean values without four-phonon scattering, with one isotope of each element and in grains, but is held at 0.49 W/(m K).", "By the fitted force constants, the lowest optical mode at Γ is 80 cm⁻¹, moving the atoms mostly perpendicular to c, with 96% of its kinetic energy on Sr; and the lowest mode of the waves that double the cell, at X, is 63 cm⁻¹, moving the atoms mostly along c, with 50% of its kinetic energy on Sr, 33% on O (20% on O3) and 12% on Si.", "A separate calculation of its harmonic spectrum, by frozen waves, found no imaginary mode at its own wavevectors.", "The remaining notes are on the crystal's structure and ground state.", "Learned potentials relaxed some other structures of this formula and put them higher, and DFT didn't calculate them, so one may still be lower."]}, "run_times": {"this_property": ["Drawing of randomly displaced supercells: 2 s on 4 vCPUs (Intel Xeon).", "r²SCAN single point, 62 runs: from 8 s (72 atoms, 4 k-points) to 32 s (120 atoms, 4 k-points) on 16 vCPUs (AMD EPYC), summing to 15 min.", "r²SCAN DFPT permittivity and Born charges with their ground state (24 atoms, 24 k-points, further k-points of its own for the field's response): 16 s on 16 vCPUs (AMD EPYC).", "phono3py and FourPhonon, phonon Boltzmann transport with three-phonon scattering and randomly sampled four-phonon processes, after a fit of force constants to given forces (24 atoms, 225 three-phonon q-points): 2.8 min on 16 vCPUs (AMD EPYC).", "Together these used 4.8 vCPU-hours."]}}